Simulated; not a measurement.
{"property": "XPS core-level shifts at a defect", "host": "bulk hexagonal BN", "formula": "BN", "space_group": "P6_3/mmc", "defect": "Al on a site of B next to C on a site of N", "symbol": "Al_B–C_N(+1)", "charge": 1, "series": ["Core-level shifts of Al in bulk hexagonal BN", "Core-level shifts of the host's atoms around a guest on a site of B next to C on a site of N in bulk hexagonal BN"], "method": "Every value is calculated by DFT, and not measured, in the plane-wave PAW program VASP 6.6.1. The cell has 168 sites, on the measured lattice (Wyckoff, Crystal Structures, volume 1, 1963), with one mean-value k-point, a cutoff of 410 eV and the PAW files Al_GW, B_GW, C and N. The start is the lowest state of this charge in an earlier search of many sites, shapes and spins, in r²SCAN and HSE06. Its relaxation is in the meta-GGA r²SCAN, as a closed shell. That state's bonds, charges and core levels are used to choose at most three atoms, within 5.5 Å of the defect. On that structure, r²SCAN, the screened hybrid HSE06 and the GGA PBEsol give each one's binding energy as the difference of two total energies (ΔSCF), without and with a whole core hole. Its electron leaves the cell, the valence electrons relax, and the atoms and the other core electrons are held. The hole has no spin, and there is no spin–orbit coupling. Such an energy holds a constant of the PAW file, so only its shift is given, from a reference in the same supercell. Our own code aligns each cell with the perfect one by its far atoms' core levels, and takes out the potential of a charged defect's images, as Kumagai and Oba's point charges (Phys. Rev. B 89, 195205) in the crystal's calculated static permittivity. Bader charges are from critic2, with the smooth valence density summed in the whole density's basins, so they can differ from all-electron ones. The warm-ups start from neutral atoms' density, which in a charged cell draws a harmless warning from VASP's mixer (BRMIX).", "definitions": "A positive shift is to a higher binding energy. It's that between two peaks of one sample, with one Fermi level, in the limit of few defects. A defect that moves the Fermi level also moves all the peaks together, which isn't counted. A charged defect's own potential is counted, with no screening by free carriers or by a nearby defect of the other sign. The initial-state part is from the Kohn–Sham core level in the ground state, and the screening part is the rest, which is negative where the electrons screen the hole better than at the reference. The final state is the one that an SCF with a closed shell reached, and there are no satellites, widths or intensities. Few atoms lie beside a dilute defect, so a shift doesn't show that its peak could be seen. A small v is a vacancy.", "lab_check": "This method missed its lab check, whose mark was a mean miss of 25%. On 36 shifts of a host's atom with one or two known bonds changed, r²SCAN's mean miss was 0.63 eV, or 56% of the measured shifts' mean size (59% in HSE06 and 52% in PBEsol). Of the 34 that were measured at 0.3 eV or more, it gave 33 the right sign and 1 almost no shift, but it gave the smaller shift of Si–H in silicon the wrong sign. All are lines of O, C, Si, Ge or As, so no metal's line was checked, and none was measured at a lone defect in a bulk crystal. They are of the same bond at a surface, at an interface or in a film, where its strain, screening and charge differ. Our shift was too large in 13 of the 14 where our defect was charged (mostly O–H), and too small in 15 of the 22 where it was neutral. On 6 shifts between two forms of a guest, mostly in heavily doped or implanted samples, r²SCAN's mean miss was 2.55 eV (89%), with every sign right. Most of that miss is from two shifts in SiO₂ between forms of opposite charge, which it made about 2.5 times too large.", "known_error": "In our tests in r²SCAN, a cell about twice as large moved 35 shifts at 16 charged defects by a mean 0.02 eV (1.5% of their mean size) and at most 0.08, and 12 shifts at 6 neutral ones by a mean 0.04 eV (6%) and at most 0.15, at a deep defect in silicon. A cutoff of 600 eV with harder PAW files for the light elements moved 20 shifts by a mean 0.01 eV (0.7%). Like atoms' core levels in the perfect cells differ by up to 0.04 eV, and mostly by under 0.01, so a shift of under 0.1 eV means little. Searching 61 defects again, with three times the random moves, found a lower state at 7 of their 183 stable charges (4%).", "notes": ["In our tests on a few gas molecules, the frozen core of this PAW file for Al put two Al 2p shifts a mean 0.15 eV (12%) off all-electron ΔSCF's in PySCF.", "In our test on one pair of gas molecules, the frozen core of this PAW file for B made the B 1s shift 7% larger than all-electron ΔSCF's in PySCF."], "lines": [{"line": "Al 2p", "atom": "Al1", "which": "the defect's own Al", "neighbours_in_r²SCAN": "3 N at 1.78 to 1.98 Å and 1 C at 1.91 Å", "Bader_charge_in_r²SCAN_e": 2.37, "against": "the line of Al_B(0) in the same crystal", "note": "With the hole the far atoms feel only part of the charge that they do of a hole in the perfect crystal (68% in PBEsol). So some charge may have fallen towards that hole, or another final state may lie close by, and this shift is less sure.", "shift_eV": {"r²SCAN": 1.38, "HSE06": 1.5, "PBEsol": 1.27}, "agreement_between_methods": "The three methods agree on the sign. They span 0.23 eV, or 17% of their mean size.", "parts_in_r²SCAN_eV": {"initial_state": 1.73, "screening": -0.35}, "alignment_and_images_included_in_r²SCAN_eV": 0.67, "reference_sites_in_r²SCAN": [{"neighbours": "4 N at 1.75 to 2.09 Å", "Bader_charge_e": 2.4}]}, {"line": "C 1s", "atom": "C2", "which": "the defect's own C", "neighbours_in_r²SCAN": "2 B at 1.50 Å and 1 Al at 1.91 Å", "Bader_charge_in_r²SCAN_e": -1.73, "against": "the line of C_N(-1) in the same crystal", "no_value": {"r²SCAN": "With the core hole, the far atoms feel about half of the usual charge or less, by a rough test of ours. So unless a filled defect level is only polarised, the valence band may have given the defect much of an electron, leaving a hole spread over the cell, whose energy this cell can't give."}}, {"line": "B 1s", "atom": "B3", "which": "the B whose bonds the defect changes most, or one of several such, which is on or near a site of its own, 1.5 Å from the nearest part of the defect", "neighbours_in_r²SCAN": "2 N at 1.42 to 1.45 Å and 1 C at 1.50 Å", "Bader_charge_in_r²SCAN_e": 2.14, "against": "the line of B in the perfect crystal", "note": "With the hole the far atoms feel only part of the charge that they do of a hole in the perfect crystal (62% in PBEsol). So some charge may have fallen towards that hole, or another final state may lie close by, and this shift is less sure.", "shift_eV": {"r²SCAN": 0.14, "HSE06": 0.34, "PBEsol": 0.07}, "agreement_between_methods": "The three methods don't settle the sign, as at least one is within 0.1 eV of zero. They span 0.27 eV, or 147% of their mean size.", "parts_in_r²SCAN_eV": {"initial_state": 0.52, "screening": -0.38}, "alignment_and_images_included_in_r²SCAN_eV": 0.73, "reference_sites_in_r²SCAN": [{"neighbours": "3 N at 1.45 Å", "Bader_charge_e": 2.22}]}], "structure_in_r²SCAN": {"shape": "One Al lies between the sites, with 3 N at 1.78 to 1.98 Å and 1 C at 1.91 Å. One C lies on a 3-fold site of N, with 2 B at 1.50 Å and 1 Al at 1.91 Å. A 3-fold site of B is empty, 1.16 Å from the Al and 1.61 Å from the C. Those two atoms are 1.91 Å apart.", "largest_force_eV_per_Å": 0.03, "triplet_above_the_closed_shell_at_this_structure_and_k_point_eV": 0.73, "nearest_and_most_shifted_atoms": {"columns": "atom, x, y and z (Å from the defect's middle), Bader charge (e), and initial-state shift (eV; Al 2p, B 1s, C 1s and N 1s) from its own site in the perfect crystal, or for one of the defect's own atoms from its reference", "rows": ["Al1 0.482 0.277 0.717 +2.37 +1.73", "C2 -0.937 -0.530 -0.274 -1.73 +5.97", "B3 -0.762 -1.996 -0.557 +2.14 +0.52", "B4 -2.125 0.349 -0.551 +2.14 +0.49", "N5 1.803 -0.570 -0.130 -2.18 +0.10", "N6 0.402 1.836 -0.149 -2.17 +0.13", "N7 0.462 0.260 2.699 -2.32 +2.37", "N8 -2.054 -2.645 -0.499 -2.15 +1.12", "N9 -3.334 -0.438 -0.498 -2.15 +1.12", "B10 1.686 2.454 -0.353 +2.21 +0.64", "B11 2.979 0.226 -0.344 +2.22 +0.62", "B12 1.759 -1.960 -0.416 +2.23 +0.53", "B13 -0.826 2.500 -0.417 +2.23 +0.54", "N14 -2.088 1.770 -0.549 -2.21 +0.75", "N15 0.490 -2.676 -0.555 -2.21 +0.74", "B16 0.458 1.748 2.925 +2.21 +1.51", "B17 1.750 -0.488 2.922 +2.21 +1.49", "B18 -0.831 -0.487 2.896 +2.21 +1.53", "N19 -2.049 0.256 2.922 -2.22 +1.08", "N20 -0.796 -1.913 2.923 -2.21 +1.09"]}, "references": {"Al_B(0)": "One Al lies 0.96 Å from a 3-fold site of B, with 4 N at 1.75 to 2.09 Å.", "C_N(-1)": "One C lies on a 3-fold site of N, with 3 B at 1.46 Å."}, "primitive_cell_Å": ["2.5040 0.0000 0.0000", "-1.2520 2.1685 0.0000", "0.0000 0.0000 6.6610"], "supercell_matrix": [[-2, 3, -1], [-2, 3, 1], [5, 3, -1]], "nearest_image_Å": 12.8}, "run_times": ["r²SCAN relaxation in VASP, with core levels and a triplet's single point, 3 runs (168 atoms): 270 to 542 s each on 16 vCPUs (AMD EPYC, Intel Xeon).", "r²SCAN relaxation of the perfect cell in VASP, with core levels (168 atoms): 107 s on 16 vCPUs (AMD EPYC).", "r²SCAN single point in VASP, and its Bader charges in critic2, 4 runs (168 atoms): 149 to 220 s each on 16 vCPUs (AMD EPYC, Intel Xeon).", "r²SCAN single points without a core hole and with each, in VASP, from a semilocal warm-up, 5 runs (168 atoms): 329 to 498 s each on 16 vCPUs (AMD EPYC, Intel Xeon).", "HSE06 single point without a core hole, in VASP, from a semilocal warm-up, 3 runs (168 atoms): 494 to 569 s each on 16 vCPUs (AMD EPYC, Intel Xeon).", "HSE06 single point with a core hole, in VASP, from a semilocal warm-up, 5 runs (168 atoms): 361 to 617 s each on 16 vCPUs (AMD EPYC, Intel Xeon).", "PBEsol single points without a core hole and with each, in VASP, from a semilocal warm-up, 4 runs (168 atoms): 113 to 223 s each on 16 vCPUs (AMD EPYC).", "PBEsol single point without a core hole, in VASP, from a semilocal warm-up (168 atoms): 57 s on 16 vCPUs (AMD EPYC)."]}